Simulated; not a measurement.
{"formula": "CeB6", "space_group": "Pm-3m", "property": "relaxed structure and ground state", "method": {"name": "r²SCANh", "program": "dft", "in_general": "The crystal is relaxed with density functional theory in a plane-wave PAW code, using r²SCANh, a hybrid of r²SCAN with a tenth of exact exchange, with spin. DFT starts from a learned potential's guess (PET-MAD or PET-OMat) where that lies near the starting structure, and from the starting structure too where the guess goes far. A few collinear magnetic orders are tried wherever a moment survives, and the relaxation keeps the starting symmetry unless such an order lowers it. All this is at 0 K, for perfectly ordered crystals, without zero-point energy, spin–orbit coupling, a Hubbard U or long-range dispersion forces. Here r²SCAN relaxes each crystal first and searches its magnetic orders. r²SCANh then relaxes it again on a coarser k-mesh, and its energy is corrected to the usual mesh by the change that r²SCAN shows between the two. That leaves an error of about 2 meV per atom in an insulator, and up to 20 in a metal. Where both functionals give a crystal no moments and a gap of over 0.15 eV, and r²SCAN shows that the coarser mesh displaces its structure, that is corrected in the same way.", "caveats": ["Elemental Ce has several states of the f electrons in r²SCANh, and we haven't checked that the lowest is found. So a formation energy is less sure than usual."]}, "notes": ["Ce's 4f electrons are in the valence. Functionals often place such levels poorly, and we haven't tested r²SCANh on them.", "r²SCANh began from r²SCAN's result, and ran on a coarser k-mesh. Its energy is corrected to the usual mesh by the change that r²SCAN shows between the two, which in a metal leaves it uncertain by 5 to 20 meV per atom.", "Elemental Ce has several states of the f electrons in r²SCANh, and we haven't checked that the lowest is found. So a formation energy is less sure than usual."], "values": {"volume_Å3_per_atom": 10.08, "density_g_per_cm3": 4.82, "formation_energy_eV_per_atom": -0.629, "band_gap_eV": 0.0, "magnetic_order": "ferromagnetic", "net_spin_moment_μB_per_formula_unit": 1.2, "largest_atomic_spin_moment_μB": 1.05}, "structure": {"cell": {"a": 4.132}, "sites": [["Ce", "1a", 0, 0, 0], ["B", "6f", 0.1998, 0.5, 0.5]], "relaxed_in": "r²SCANh", "starting_structure": "a measured one from the Crystallography Open Database", "before_relaxation": {"space_group": "Pm-3m", "cell": {"a": 4.141}, "sites": [["Ce", "1a", 0, 0, 0], ["B", "6f", 0.2011, 0.5, 0.5]]}}, "measured": ["Measured at 298 K: a = 4.141 Å (Tanaka and Ōnuki, Acta Crystallographica B, 2002; COD 2103136). The relaxed volume is 0.7% smaller. In the measured cell, the relaxed fractional coordinates put every atom within 0.01 Å of its measured place."], "notes_on_the_results": {"notes": ["Relaxed CeB₆: space group Pm-3m, 7 atoms in the primitive cell, 10.08 Å³ per atom, 4.82 g/cm³", "Neighbours: Ce has 24 B at 3.04 Å. B has 5 B (1 at 1.65 and 4 at 1.75 Å) and 4 Ce at 3.04 Å.", "Formation energy: −0.629 eV per atom, from double hcp Ce (space group P6_3/mmc, ferrimagnetic in the lowest state that our search found in r²SCANh; r²SCANh puts this form 228 meV per atom lower than fcc Ce) and α-rhombohedral B (space group R-3m).", "Magnetism: undecided, since the states that were compared may fill their orbitals differently. The results here are for the one that ends lowest, which is ferromagnetic, with a net moment of 1.20 μB per formula unit (μ₀M = 0.199 T). That doubt is from r²SCAN's search. The moments within atomic spheres, whose radii are about 0.4 of each atom's shortest bond and so grow with it, are Ce 1.05 μB. r²SCAN searched the magnetic orders from five collinear starts, and its best with opposed spins was then relaxed in r²SCANh too. In r²SCANh that lies 6.9 meV per Ce above parallel spins, give or take 140 on these k-meshes, which is too little to rank them.", "The d or f electrons can settle in several states. Started with a U on them, they end 98 meV per atom lower than from the usual start, before r²SCANh moves any atom, and that state is given. The U itself isn't in the result.", "r²SCAN had relaxed the crystal to 10.04 Å³ per atom.", "Band gap (r²SCANh): none, so it is a metal."]}, "run_times": {"this_calculation": ["r²SCAN single point, 11 runs: from 3 s (7 atoms, 500 k-points, light settings) to 48 s (7 atoms, 1,152 k-points, spin-polarised) on 4 vCPUs (AMD EPYC), summing to 3.5 min.", "r²SCAN single point, 2 runs (14 atoms, 576 k-points, spin-polarised): 16 to 34 s each on 16 vCPUs (AMD EPYC).", "r²SCAN relaxation (7 atoms, 9×9×9 k-mesh, spin-polarised, 5 steps): 17 s on 4 vCPUs (AMD EPYC).", "r²SCAN relaxation (14 atoms, 300 k-points, spin-polarised, 4 steps): 23 s on 16 vCPUs (AMD EPYC).", "r²SCANh single point, 4 runs (spin-polarised): from 36 s (7 atoms, 256 k-points) to 2.3 min (14 atoms, 128 k-points) on 16 vCPUs, summing to 5.4 min.", "PBEsol+U single point, 8 runs (spin-polarised): from 2 s to 8 s (both of those: 7 atoms, 32 k-points) on 4 vCPUs (AMD EPYC), summing to 37 s.", "PBEsol+U search for the lowest filling of the orbitals, 2 runs (spin-polarised, light settings): 2 s (7 atoms, 32 k-points) and 8 s (14 atoms, 16 k-points) on 4 vCPUs (AMD EPYC).", "r²SCANh relaxation, 2 runs (spin-polarised, 4 steps): 2.2 min (7 atoms, 256 k-points) and 3.7 min (14 atoms, 128 k-points) on 16 vCPUs (AMD EPYC).", "Together these used 3.7 vCPU-hours."]}}